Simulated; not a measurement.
{"material": "amorphous SiO₂/largely crystalline HfO₂ with an oxide layer of Eu", "family": "dipole layers between amorphous silica and largely crystalline hafnia", "design": {"dopant": "Eu", "codopant": null, "share": 50}, "added_cations_1e14_per_cm2": {"Eu": 7.26}, "method": "Learned potentials made this structure. NEP89 quenched the two films, and PET-MAD relaxed them, and then, with every mass set to 25 u, melted the middle of the stack at 5000 K, held it at 3200 K for 4.5 ps, cooled it to 1400 K in 9 ps and then to 100 K, and relaxed it. r²SCAN in VASP at 420 eV (PAW, Γ point, dipole correction) then relaxed it for up to 12 steps, towards 0.12 eV/Å. Atoms tagged 0 stayed where the potentials put them, and those tagged 2 moved as one body. A threshold shift is the vacuum step of a blank, which is the same stack with a layer of HfO₂, less this stack's. The learned potential is poor for open 4f shells, so it melted Y in place of Eu, and only the DFT relaxation tells the two apart. There Eu is trivalent, with its 4f electrons held in the core, so their levels are left out of the gap. Our DFT code has no PAW file of Eu, Gd or Yb with 4f in the core, so VASP calculated these cells. The undoped ones are our DFT code's.", "check_against_measurements": "This method missed its check: for six elements, differences between mean shifts were 0.32 V off, where 0.25 was allowed and predicting no change gives 0.44. That supports a large change's direction, and not its size. The other quantities are unchecked. No measured shift was compared for Eu.", "limits": "There is no silicon channel, gate metal or fixed charge, and the layer was put at the interface by hand. The potentials have no explicit long-range electrostatics. PET-MAD's energies favour large dipoles more than r²SCAN's do, so it probably exaggerates differences between layers. The slab's free faces can set its gap. The melt's height is fixed by an assumed volume for each oxide, which the added thickness mostly repeats.", "note": "This is one small glass. Its step scatters from glass to glass by 0.6 to 1.2 V, depending on the layer, so only the mean of many is a prediction. A state's shares are of its weight inside VASP's PAW spheres, and another division would give other shares.", "zero_of_the_shifts": "The blank only adds HfO₂ to HfO₂, which should shift nothing, yet its vacuum step lies 0.26 ± 0.05 V from that of the stack with no layer, for an unknown cause. So the zero of these shifts is unsure by about that much, and those from the blank were mostly more negative than the measured ones.", "threshold_shift_of_all_cells_V": {"mean": -0.406, "standard_error": 0.071, "cells": 128, "mean_from_the_stack_with_no_layer": -0.141}, "r2SCAN": {"vacuum_step_hafnia_less_silica_eV": -3.24, "slab_gap_eV": 2.502, "highest_filled_state_shares": {"Si": 0.02, "O": 0.96, "Hf": 0.0, "Eu": 0.02}, "lowest_empty_state_shares": {"Si": 0.0, "O": 0.14, "Hf": 0.86, "Eu": 0.0}, "threshold_shift_V": 0.838, "largest_force_left_eV_per_angstrom": 0.109, "dopants": {"Eu": {"effective_coordination_number": 4.86, "oxygen_bond_angstrom": 2.28, "share_of_its_oxygens_on_Si": 0.7, "share_of_its_oxygens_on_Hf": 0.36}}, "Si_O_Si_bridges": 38, "oxygens_on_one_Si": 20, "O_O_bonds": 0}, "structure_from_the_learned_potentials": {"cell_angstrom": [10.5, 10.5, 29.0], "elements": "Si O O O O O Si Si Si O O Si O O O O Si O Si O O Si Si O O O Si O O Si O O Si Si O Si O Si O O Si Si Si O O O O O Si O O O O O O O O O Si O O O Si O Si O Si O O O Si O Hf Hf Hf O O O O O O O O O O O O Hf Hf Hf O O Hf Hf Hf O Hf Hf O Hf Hf O O O O O Hf O O O Hf Hf O Hf O O O Hf O Hf O O O O O O O O Hf O O O O O O Hf Hf Hf O Hf O O O O Eu O O O Eu Eu O Eu O Eu O O O Eu O O Eu Eu O O", "tags": "11100010111010010101100000010100011110001100100101010010101101101001010122221122211221111112112221212121112211112111221221111222221221212221112211111111111111111111", "positions_angstrom": [[1.687, 4.328, 13.538], [8.88, 5.066, 9.781], [4.085, 4.477, 10.573], [1.648, 9.165, 5.53], [3.771, 7.743, 5.152], [7.476, 1.032, 5.793], [6.534, 4.197, 16.007], [8.667, 5.42, 8.206], [8.124, 4.256, 11.017], [6.642, 3.739, 10.49], [7.894, 5.219, 12.276], [5.131, 8.196, 5.939], [6.853, 8.358, 12.586], [7.151, 5.95, 8.086], [3.136, 3.356, 7.096], [8.908, 10.062, 11.999], [9.757, 3.975, 6.184], [9.054, 2.965, 11.425], [4.71, 3.02, 7.068], [1.761, 9.52, 12.25], [1.813, 4.173, 9.357], [0.182, 9.459, 6.146], [2.316, 7.725, 5.848], [6.136, 0.165, 7.815], [9.752, 8.157, 5.809], [8.655, 4.036, 7.373], [6.038, 0.501, 6.256], [9.352, 7.747, 13.393], [9.465, 2.635, 5.379], [2.462, 4.612, 10.772], [4.958, 1.707, 6.13], [1.26, 6.576, 5.429], [10.224, 6.617, 5.994], [3.179, 9.59, 12.996], [10.029, 1.772, 14.228], [5.136, 3.262, 10.18], [6.049, 1.193, 13.153], [5.891, 5.716, 7.098], [1.317, 1.88, 8.397], [0.708, 3.971, 6.901], [6.668, 10.009, 9.23], [2.746, 6.996, 14.468], [0.189, 0.71, 8.556], [9.818, 6.382, 7.565], [3.665, 7.995, 13.458], [0.458, 9.828, 7.722], [9.933, 0.17, 5.43], [4.562, 2.085, 11.171], [9.016, 1.282, 6.147], [6.39, 0.523, 10.488], [6.062, 6.858, 5.924], [10.452, 0.426, 10.147], [9.345, 1.273, 7.767], [4.539, 5.926, 7.989], [3.629, 7.542, 9.826], [2.402, 7.455, 7.459], [8.322, 9.72, 14.511], [9.585, 5.311, 5.256], [9.346, 9.648, 10.446], [1.916, 3.557, 12.02], [4.741, 8.423, 7.51], [4.418, 9.939, 11.893], [8.232, 8.918, 13.079], [5.104, 2.772, 8.612], [5.4, 0.798, 11.73], [5.697, 9.625, 5.433], [1.774, 3.389, 7.966], [1.913, 6.0, 11.252], [5.662, 4.224, 6.498], [3.073, 6.691, 16.016], [3.788, 7.325, 8.266], [8.3, 9.884, 9.255], [4.44, 4.599, 23.408], [7.94, 9.851, 23.426], [6.19, 1.934, 22.311], [7.94, 0.819, 22.034], [2.706, 7.362, 20.103], [2.327, 9.878, 19.376], [6.192, 8.557, 23.795], [4.441, 3.346, 21.823], [7.944, 8.601, 21.841], [8.243, 6.974, 18.294], [1.324, 7.759, 14.386], [6.188, 5.746, 23.841], [6.187, 0.5, 23.847], [4.472, 2.329, 18.12], [7.594, 10.061, 18.546], [2.796, 6.441, 17.939], [4.312, 8.74, 19.706], [10.042, 5.76, 17.668], [6.178, 7.804, 20.077], [4.44, 0.818, 22.026], [0.583, 2.263, 15.903], [0.715, 3.459, 19.701], [4.44, 9.853, 23.423], [0.94, 0.82, 22.027], [0.94, 4.6, 23.413], [7.8, 3.512, 19.625], [4.443, 8.598, 21.84], [6.224, 1.088, 18.06], [7.939, 4.598, 23.412], [7.759, 3.514, 15.152], [2.69, 0.503, 23.844], [8.042, 2.075, 18.139], [9.876, 9.726, 19.627], [10.348, 3.984, 16.617], [2.692, 7.189, 22.32], [9.687, 3.307, 23.786], [9.592, 2.159, 20.216], [4.695, 10.445, 18.803], [4.675, 3.605, 19.7], [0.915, 8.436, 19.737], [9.693, 8.559, 23.797], [8.128, 8.417, 19.656], [9.473, 4.578, 19.31], [4.113, 5.103, 18.551], [7.941, 6.074, 22.028], [9.69, 1.937, 22.315], [1.395, 5.009, 18.593], [9.692, 7.19, 22.321], [2.692, 5.747, 23.841], [2.417, 1.342, 16.543], [6.682, 4.033, 17.685], [9.787, 7.303, 20.284], [0.812, 1.94, 18.374], [2.692, 3.307, 23.779], [0.936, 3.347, 21.829], [9.691, 0.502, 23.848], [2.69, 1.936, 22.31], [7.94, 3.347, 21.826], [2.707, 2.52, 20.079], [9.69, 5.747, 23.841], [0.942, 6.072, 22.027], [9.6, 6.672, 15.974], [0.941, 8.597, 21.839], [9.498, 0.791, 18.472], [0.94, 9.854, 23.422], [6.191, 7.189, 22.32], [6.189, 3.305, 23.78], [2.846, 1.138, 18.463], [6.31, 4.809, 20.035], [10.084, 0.4, 16.612], [4.442, 6.072, 22.022], [2.69, 8.559, 23.793], [6.171, 6.208, 18.084], [5.124, 3.688, 15.471], [6.154, 8.579, 9.674], [0.882, 7.463, 17.93], [8.685, 5.472, 14.251], [4.098, 1.866, 15.135], [6.775, 5.807, 15.899], [5.182, 7.762, 11.291], [4.41, 7.691, 18.069], [0.106, 1.842, 12.128], [3.271, 0.157, 14.152], [1.994, 3.095, 14.587], [2.772, 5.521, 13.76], [0.738, 7.555, 12.042], [6.084, 1.026, 16.124], [10.023, 8.238, 10.46], [10.123, 8.647, 15.409], [7.681, 1.362, 14.563], [6.202, 2.141, 20.103], [0.184, 4.852, 13.59]]}, "structure_after_r2SCAN": {"cell_angstrom": [10.5, 10.5, 29.0], "elements": "Si O O O O O Si Si Si O O Si O O O O Si O Si O O Si Si O O O Si O O Si O O Si Si O Si O Si O O Si Si Si O O O O O Si O O O O O O O O O Si O O O Si O Si O Si O O O Si O Hf Hf Hf O O O O O O O O O O O O Hf Hf Hf O O Hf Hf Hf O Hf Hf O Hf Hf O O O O O Hf O O O Hf Hf O Hf O O O Hf O Hf O O O O O O O O Hf O O O O O O Hf Hf Hf O Hf O O O O Eu O O O Eu Eu O Eu O Eu O O O Eu O O Eu Eu O O", "tags": "11100010111010010101100000010100011110001100100101010010101101101001010122221122211221111112112221212121112211112111221221111222221221212221112211111111111111111111", "positions_angstrom": [[1.838, 4.464, 13.394], [8.918, 5.026, 9.77], [4.216, 4.566, 10.524], [1.648, 9.165, 5.53], [3.771, 7.743, 5.152], [7.476, 1.032, 5.793], [6.657, 4.333, 15.811], [8.667, 5.42, 8.206], [8.139, 4.273, 11.016], [6.708, 3.659, 10.476], [7.793, 5.353, 12.157], [5.131, 8.196, 5.939], [6.832, 8.439, 12.697], [7.151, 5.95, 8.086], [3.136, 3.356, 7.096], [8.833, 10.145, 11.956], [9.757, 3.975, 6.184], [9.062, 3.031, 11.597], [4.71, 3.02, 7.068], [1.747, 9.667, 12.088], [1.874, 4.187, 9.337], [0.182, 9.459, 6.146], [2.316, 7.725, 5.848], [6.136, 0.165, 7.815], [9.752, 8.157, 5.809], [8.655, 4.036, 7.373], [6.038, 0.501, 6.256], [9.41, 7.876, 13.311], [9.465, 2.635, 5.379], [2.592, 4.674, 10.686], [4.958, 1.707, 6.13], [1.26, 6.576, 5.429], [10.224, 6.617, 5.994], [3.182, 9.682, 12.816], [10.263, 1.854, 14.126], [5.186, 3.282, 10.145], [5.966, 1.275, 13.063], [5.891, 5.716, 7.098], [1.317, 1.88, 8.397], [0.708, 3.971, 6.901], [6.67, 10.025, 9.211], [2.874, 7.103, 14.297], [0.189, 0.71, 8.556], [9.818, 6.382, 7.565], [3.711, 8.1, 13.25], [0.458, 9.828, 7.722], [9.933, 0.17, 5.43], [4.518, 2.135, 11.108], [9.016, 1.282, 6.147], [6.403, 0.59, 10.432], [6.062, 6.858, 5.924], [10.439, 0.441, 10.141], [9.345, 1.273, 7.767], [4.539, 5.926, 7.989], [3.655, 7.592, 9.821], [2.402, 7.455, 7.459], [8.41, 9.854, 14.479], [9.585, 5.311, 5.256], [9.295, 9.702, 10.42], [2.074, 3.623, 11.93], [4.741, 8.423, 7.51], [4.417, 9.99, 11.742], [8.242, 9.008, 13.076], [5.104, 2.772, 8.612], [5.363, 0.835, 11.623], [5.697, 9.625, 5.433], [1.774, 3.389, 7.966], [2.038, 6.043, 11.175], [5.662, 4.224, 6.498], [3.289, 6.863, 15.833], [3.788, 7.325, 8.266], [8.295, 9.952, 9.205], [4.673, 4.89, 23.138], [8.174, 10.143, 23.156], [6.423, 2.226, 22.041], [8.173, 1.111, 21.764], [2.918, 7.631, 19.87], [2.58, 10.117, 19.156], [6.425, 8.848, 23.525], [4.674, 3.637, 21.553], [8.177, 8.892, 21.571], [8.476, 7.257, 18.072], [1.441, 7.826, 14.251], [6.421, 6.038, 23.57], [6.42, 0.792, 23.577], [4.684, 2.556, 17.895], [7.834, 10.347, 18.341], [3.002, 6.7, 17.744], [4.524, 9.021, 19.452], [10.276, 5.987, 17.478], [6.401, 8.099, 19.835], [4.673, 1.11, 21.756], [0.802, 2.431, 15.776], [0.944, 3.706, 19.441], [4.673, 10.145, 23.153], [1.173, 1.111, 21.757], [1.173, 4.892, 23.143], [8.018, 3.763, 19.383], [4.676, 8.89, 21.569], [6.457, 1.368, 17.812], [8.172, 4.89, 23.141], [7.905, 3.64, 15.011], [2.923, 0.794, 23.574], [8.279, 2.335, 17.908], [10.099, 9.98, 19.423], [10.576, 4.179, 16.471], [2.925, 7.48, 22.05], [9.92, 3.598, 23.516], [9.829, 2.419, 19.978], [4.945, 10.71, 18.575], [4.92, 3.855, 19.422], [1.136, 8.709, 19.482], [9.926, 8.851, 23.526], [8.35, 8.691, 19.407], [9.684, 4.814, 19.086], [4.296, 5.364, 18.36], [8.174, 6.366, 21.758], [9.922, 2.229, 22.045], [1.614, 5.28, 18.398], [9.925, 7.482, 22.051], [2.925, 6.039, 23.571], [2.634, 1.502, 16.357], [6.766, 4.169, 17.506], [10.027, 7.569, 20.032], [1.048, 2.181, 18.152], [2.924, 3.599, 23.509], [1.169, 3.638, 21.559], [9.924, 0.794, 23.578], [2.923, 2.228, 22.039], [8.173, 3.639, 21.556], [2.932, 2.777, 19.843], [9.923, 6.039, 23.571], [1.175, 6.363, 21.757], [9.772, 6.844, 15.826], [1.174, 8.889, 21.569], [9.705, 1.042, 18.287], [1.173, 10.145, 23.152], [6.424, 7.481, 22.049], [6.422, 3.596, 23.51], [3.084, 1.374, 18.243], [6.542, 5.066, 19.795], [10.344, 0.576, 16.495], [4.675, 6.364, 21.752], [2.923, 8.851, 23.523], [6.372, 6.476, 17.825], [5.245, 3.89, 15.247], [6.219, 8.589, 9.71], [1.103, 7.733, 17.688], [8.812, 5.633, 14.097], [4.318, 1.961, 14.829], [6.953, 5.943, 15.704], [5.291, 7.578, 11.29], [4.588, 7.974, 17.832], [0.335, 1.903, 12.015], [3.233, 0.221, 13.999], [2.143, 3.25, 14.455], [2.954, 5.619, 13.631], [0.802, 7.616, 11.895], [6.313, 1.236, 15.905], [9.915, 8.266, 10.412], [10.317, 8.877, 15.309], [7.877, 1.548, 14.201], [6.445, 2.4, 19.877], [0.349, 5.028, 13.398]]}, "run_times": ["melt and quench of 2 cells with the learned potential PET-MAD, 64 runs (164 atoms): 2,331 to 5,099 s each on 4 vCPUs (AMD EPYC, Intel Xeon).", "r²SCAN relaxation in VASP, 128 runs (164 atoms): 930 to 4,250 s each on 16 vCPUs (AMD EPYC, Intel Xeon).", "HSE06 single point in VASP, 4 runs (164 atoms): 1,273 to 1,551 s each on 16 vCPUs (AMD EPYC)."]}